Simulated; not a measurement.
{"formula": "MgMnGe", "space_group": "P4/nmm", "property": "pair of antisites", "of": {"defect": "Mg and Mn on each other's sites", "charge": 0}, "method": {"name": "r²SCAN supercell, relaxed in a fixed cell", "program": "dft", "known_error": "It wasn't checked against measurement; in our tests larger cells changed it by up to 0.52 eV, and may change it by more where the two atoms aren't neighbours or leave their sites."}, "notes": ["Two nearby atoms of unlike elements, from among Ge, Mg and Mn, were exchanged in an antiferromagnetic supercell of 48 atoms that repeats every 10.4 Å, and all atoms were relaxed in the fixed cell.", "The remaining notes are on the crystal's structure and ground state.", "r²SCAN can give a metal moments that are too large, or that the real one lacks, and can choose the wrong order.", "r²SCAN's large moments on Mn made several metals' volumes over 5% too large in our tests."], "values": {"energy_to_exchange_two_nearby_atoms_eV": 0.91}, "structure": {"origin_choice": 2, "cell": {"a": 4.012, "c": 6.538}, "sites": [["Mg", "2c", 0.25, 0.25, 0.3377], ["Mn", "2a", 0.75, 0.25, 0], ["Ge", "2c", 0.25, 0.25, 0.7556]], "relaxed_in": "r²SCAN", "starting_structure": "a measured one from the Crystallography Open Database"}, "ground_state": {"method": "r²SCAN", "program": "dft", "energy_above_hull_meV_per_atom": 0, "magnetic_order": "antiferromagnetic"}, "notes_on_the_results": {"notes": ["The cheapest pair is Mg–Mn (2.98 Å), whose exchange takes 0.91 eV.", "The mean distance to the atoms that were nearest to each site goes from 2.92 to 2.90 Å with Mn on Mg's site (3 Mn, 1 Mg and 5 Ge, which end at 2.69 to 2.98 Å) and from 2.70 to 2.74 Å with Mg on Mn's site (4 Mn and 4 Ge, which end at 2.64 to 2.86 Å).", "The exchanged atoms' moments: Mn +4.2 μB, against +3.6 on its own site. Each is counted in a sphere whose size follows the atom's shortest bond, so part of a change can come from that. It has a net moment of 0.68 μB.", "A learned potential (PET-OMat) gave DFT its first guesses, and found no other low minimum by pushing the atoms around this pair, leaving aside any in which it goes back. Also relaxed: Ge–Mg (2.73 Å), 2.04 eV higher. That comparison is only on the relaxation's coarser k-points. Further pairs were relaxed only with that potential, which puts Ge–Mg (2.90 Å) and Ge–Mn (2.56 Å) higher, though it can misrank them."]}, "run_times": {"this_property": ["The learned potential PET-OMat, relaxations of a supercell with an antisite pair (48 atoms, 4 defect positions): 27 s on 16 vCPUs (AMD EPYC).", "r²SCAN relaxation in a fixed cell (48 atoms, 16 k-points, spin-polarised, 4 steps): 6 s on one H100 GPU.", "r²SCAN relaxation in a fixed cell, 2 runs (48 atoms, 16 k-points, spin-polarised): 49 s (5 steps) and 56 s (4 steps) on 16 vCPUs (Intel Xeon).", "r²SCAN single point, 3 runs (spin-polarised): from 6 s (6 atoms, 128 k-points) to 80 s (48 atoms, 16 k-points) on 4 vCPUs (AMD EPYC 9R45), summing to 1.8 min.", "r²SCAN single point (48 atoms, 192 k-points, spin-polarised): 3.7 min on 16 vCPUs (Intel Xeon 6975P-C).", "Together these used 1.7 vCPU-hours and 6 s of an H100.", "Its runs, timed or not, include those on the perfect crystal."]}}